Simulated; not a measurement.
{"formula": "Ce(SO4)2·4H2O", "space_group": "Fddd", "property": "electric field gradients and quadrupole couplings", "method": {"name": "r²SCAN+rVV10", "program": "dft", "known_error": "In our tests on 74 crystals, 83 quadrupole couplings of various elements lay typically 10% from the measured ones, and within 25% four times in five, though small ones can be far off."}, "notes": ["The gradients are for atoms at rest. Vzz is the tensor's principal value of largest size. A coupling is the size of eQVzz/h, for the isotope's tabulated quadrupole moment Q (Stone, IAEA, INDC(NDS)-0833, 2021). A site's number counts its element's sites in the structure's order.", "Spin–orbit coupling is left out, which can move the gradients at and beside Ce. In our tests it moved some heavy elements' by next to nothing, and Bi's in Bi₂Se₃ by over half.", "Our tests had no ²H. Where water or a CH₃, NH₃ or NH₄ group turns, a measured coupling is an average, and can be far smaller.", "The remaining notes are on the crystal's structure and ground state.", "The gap in r²SCAN+rVV10 is typically 20 to 30% too narrow, by our tests."], "caution": "The crystal's structure or ground state is in some doubt; see the notes after the results.", "values": {"sites": {"Ce": {"Vzz_1e21_V_per_m2": 14.6, "asymmetry": 0.35}, "H1": {"Vzz_1e21_V_per_m2": 3.43, "asymmetry": 0.13, "isotope": "2H", "quadrupole_coupling_size_MHz": 0.237, "highest_NQR_line_MHz": 0.186}, "H2": {"Vzz_1e21_V_per_m2": 3.16, "asymmetry": 0.15, "isotope": "2H", "quadrupole_coupling_size_MHz": 0.218, "highest_NQR_line_MHz": 0.172}, "S": {"Vzz_1e21_V_per_m2": -1.43, "asymmetry": 0.67, "isotope": "33S", "quadrupole_coupling_size_MHz": 2.39, "highest_NQR_line_MHz": 1.28}, "O1": {"Vzz_1e21_V_per_m2": 13.2, "asymmetry": 0.15, "Vzz_axis": "towards a neighbouring S", "isotope": "17O", "quadrupole_coupling_size_MHz": 8.17, "highest_NQR_line_MHz": 2.44}, "O2": {"Vzz_1e21_V_per_m2": 13.6, "asymmetry": 0.12, "Vzz_axis": "towards a neighbouring S", "isotope": "17O", "quadrupole_coupling_size_MHz": 8.42, "highest_NQR_line_MHz": 2.52}, "O3": {"Vzz_1e21_V_per_m2": -13.2, "asymmetry": 0.65, "Vzz_axis": "at 89° to the line to its nearest atom, an H", "isotope": "17O", "quadrupole_coupling_size_MHz": 8.2, "highest_NQR_line_MHz": 2.3}}}, "structure": {"origin_choice": 2, "cell": {"a": 5.504, "b": 12.199, "c": 26.688}, "sites": [["Ce", "8a", 0.125, 0.125, 0.125], ["H", "32h", 0.0535, 0.0042, 0.3045], ["H", "32h", 0.1228, 0.3485, 0.9781], ["S", "16g", 0.125, 0.125, 0.4319], ["O", "32h", 0.0931, 0.3589, 0.7128], ["O", "32h", 0.0999, 0.0274, 0.8511], ["O", "32h", 0.1064, 0.3151, 0.3053]], "relaxed_in": "r²SCAN+rVV10", "starting_structure": "a calculated one from the Materials Project"}, "ground_state": {"method": "r²SCAN+rVV10", "program": "dft", "energy_above_hull_meV_per_atom": 0, "magnetic_order": "none"}, "notes_on_the_results": {"notes": ["By Löwdin's projections, O1's p orbital along the axis of Vzz holds 1.44 electrons, and the two across it 1.78 each on average; O2's p orbital along the axis of Vzz holds 1.43 electrons, and the two across it 1.76 each on average; O3's p orbital along the axis of Vzz holds 1.90 electrons, and the two across it 1.56 each on average. These counts move charge from anions to cations, so they compare only between sites with like neighbours, and to about 0.03 electron. In our tests such counts followed large changes of a gradient, but not always those of about 10%.", "The remaining notes are on the crystal's structure and ground state.", "One compound that might be among its lowest competing phases, Ce₂(SO₄)₃·4H₂O (space group P2_1/c, with 116 atoms in its primitive cell), went uncalculated, so the energy above the hull may be too low."]}, "run_times": {"this_property": ["r²SCAN+rVV10 single point with electric field gradients (46 atoms, 80 k-points): 28 s on 16 vCPUs (AMD EPYC).", "r²SCAN+rVV10 single point (46 atoms, 80 k-points): 39 s on 16 vCPUs (AMD EPYC).", "Together these used 18 vCPU-minutes."]}}